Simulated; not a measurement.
{"formula": "MnSn(PO4)2", "space_group": "P2_1/m", "property": "lattice thermal conductivity", "of": {"temperature_K": 600}, "method": {"name": "the phonons' Boltzmann equation with three-phonon, four-phonon and isotope scattering but none by spins, and wave-like tunnelling between branches, on forces from r²SCAN+U", "program": "The DFT code, phono3py 4.13 and FourPhonon 1.3, with our own scripts for the force constants", "known_error": "In our test of r²SCAN near 300 K on 44 crystals that are bonded in three dimensions, it lay typically 13% above single crystals' measured values and 50% above polycrystals', and one in ten was off by a factor of 2. None of those was a metal or a magnet, or held hydrogen."}, "notes": ["The crystal is taken as perfectly ordered, and any mixing of its elements on one kind of site, as in a solid solution, would usually lower the conductivity, and greatly if their masses differ widely.", "The conductivity is a mean over directions, for the perfect lattice as it is at 0 K, whether or not that survives to this temperature.", "The force constants were fitted to the forces in 36 randomly displaced supercells, with Born charges found by perturbation theory with PBEsol+U, on the crystal as relaxed in that, with a U of 3.9 eV on Mn.", "The strongest bonds set the cubic forces' share, which says little of a loosely held atom.", "The carriers' medians are weighted by the heat that each mode carries, and that of the free path needn't be the product of the other two. These medians follow whichever modes still carry the heat, so more scattering can raise them.", "Branches are counted from the lowest at each wavevector.", "The phonons' mesh has 315 wavevectors, and a listed mode's share of the heat is that of all its equivalent wavevectors together. The modes nearest Γ also stand for the longer waves that the mesh misses, so their shares, and those of the lowest frequencies, depend on the mesh. The four-phonon rates are sampled at random, so the lifetime and share of a mode that is scattered mostly that way can be far off.", "Tunnelling between branches is in the conductivity, and is left out of the shares of the heat and of the medians.", "An element's sites are numbered in the order in which the structure lists them.", "The heat capacity and the diffusivity too are the vibrations' alone.", "Wavevectors q are in the reciprocal axes of the conventional cell.", "The values leave out spin–orbit coupling.", "The remaining notes are on the crystal's structure and ground state.", "In our tests on oxides of divalent Mn or Ni, the gap in r²SCAN with a U was mostly too narrow, by up to 1.8 eV.", "r²SCAN+U can choose the wrong magnetic order, or give one to a crystal that really has none."], "structure": {"cell": {"a": 4.952, "b": 5.975, "c": 10.026, "beta": 90.64}, "sites": [["Mn", "2e", 0.0724, 0.25, 0.2234], ["Sn", "2e", 0.435, 0.25, 0.7189], ["P", "2e", 0.6069, 0.25, 0.4129], ["P", "2e", 0.8677, 0.25, 0.9042], ["O", "2e", 0.1675, 0.25, 0.8667], ["O", "2e", 0.307, 0.25, 0.395], ["O", "2e", 0.6865, 0.25, 0.5621], ["O", "2e", 0.8407, 0.25, 0.0521], ["O", "4f", 0.2864, 0.5523, 0.1676], ["O", "4f", 0.253, 0.5459, 0.6569]], "relaxed_in": "r²SCAN+U (U = 1.7 eV on Mn)", "starting_structure": "a calculated one from the Materials Project"}, "values": {"conductivity_W_per_m_K": 2.6, "conductivity_by_axis_W_per_m_K": {"a": 2.7, "b": 2.9, "c": 2.3}, "principal_conductivities_W_per_m_K": [2.0, 2.9, 3.0], "isotopically_pure_conductivity_W_per_m_K": 2.6, "conductivity_in_100_nm_grains_W_per_m_K": 2.1, "conductivity_by_axis_within_one_100_nm_grain_W_per_m_K": {"a": 2.1, "b": 2.4, "c": 1.9}, "frequency_below_which_heat_is_carried_in_100_nm_grains_cm-1": {"50%": 63, "90%": 190}, "percent_of_heat_by_the_lowest_three_branches_in_100_nm_grains": 69, "lattice_thermal_diffusivity_mm2_per_s": 0.91, "isochoric_heat_capacity_MJ_per_m3_K": 2.91, "heat_carriers": {"median_free_path_nm": 19, "median_speed_km_per_s": 2.8, "median_lifetime_ps": 6.4, "percent_of_heat_capacity_that_carries_half_the_heat": 0.64}, "frequency_below_which_heat_is_carried_cm-1": {"50%": 53, "90%": 157}, "percent_of_heat_by_frequency_cm-1": {"0 to 50": 46, "50 to 100": 36, "100 to 150": 7, "150 to 200": 3, "200 to 250": 1, "250 to 300": 1, "over 300": 5}, "percent_of_heat_by_branch": {"1": 23, "2": 30, "3": 22, "4": 5, "5": 4, "6": 1, "7 to 72": 14}, "modes_that_carry_the_most_heat": [{"branch": 3, "at": "q = (1/9, 0, 0)", "equivalent_wavevectors": 2, "frequency_cm-1": 36, "speed_km_per_s": 4.5, "lifetime_ps": 26, "percent_of_heat": 4.1}, {"branch": 2, "at": "q = (1/9, 1/7, 0)", "equivalent_wavevectors": 4, "frequency_cm-1": 37, "speed_km_per_s": 3.3, "lifetime_ps": 21, "percent_of_heat": 3.0}, {"branch": 2, "at": "q = (0, 1/7, 0)", "equivalent_wavevectors": 2, "frequency_cm-1": 25, "speed_km_per_s": 3.1, "lifetime_ps": 33, "percent_of_heat": 2.7}, {"branch": 2, "at": "q = (1/9, 0, 0)", "equivalent_wavevectors": 2, "frequency_cm-1": 22, "speed_km_per_s": 3.2, "lifetime_ps": 29, "percent_of_heat": 2.3}, {"branch": 2, "at": "q = (0, 1/7, 1/5)", "equivalent_wavevectors": 4, "frequency_cm-1": 38, "speed_km_per_s": 3.6, "lifetime_ps": 13, "percent_of_heat": 2.1}, {"branch": 2, "at": "q = (0, 0, 1/5)", "equivalent_wavevectors": 2, "frequency_cm-1": 22, "speed_km_per_s": 3.2, "lifetime_ps": 33, "percent_of_heat": 2.1}, {"branch": 1, "at": "q = (0, 0, 1/5)", "equivalent_wavevectors": 2, "frequency_cm-1": 18, "speed_km_per_s": 2.6, "lifetime_ps": 46, "percent_of_heat": 2.0}, {"branch": 1, "at": "q = (1/9, 1/7, 0)", "equivalent_wavevectors": 4, "frequency_cm-1": 33, "speed_km_per_s": 3.0, "lifetime_ps": 16, "percent_of_heat": 1.9}], "heat_capacity_weighted_anharmonic_linewidth_percent_of_frequency": 3.8, "cubic_forces_at_classical_thermal_displacements_percent_of_harmonic": 18, "four_phonon_percent_of_heat_carrying_phonons_scattering": 17, "tunnelling_percent_of_conductivity": 15}, "ground_state": {"method": "r²SCAN+U", "program": "dft", "energy_above_hull_meV_per_atom": 32, "magnetic_order": "antiferromagnetic"}, "notes_on_the_results": {"notes": ["The direction of the lowest principal value lies 33° from c.", "The forces are those of the antiferromagnetic state that was calculated, at 0 K. Its spins then have less symmetry than the crystal, so the fit averages the force constants over their domains, and misses the harmonic forces by 0.4%. Heat that the spins carry is left out, and so is their scattering of phonons. That scattering would lower the lattice's part, above all where the spins are disordered. In our test at 300 K, MnF₂, MnO and MnTe, and NiO and Fe₂O₃ with a U, came out at 0.7 to 1.4 times their measured conductivities, but Cr₂O₃ at 3.4 times.", "The conductivity would be 19% higher without four-phonon scattering, and unchanged in the relaxation-time approximation.", "Our own correction for the longest sound waves, which phono3py's mesh samples poorly, gives 13% of the conductivity.", "The grains' walls are taken to scatter every phonon. The conductivity in grains includes 0.41 W/(m K) of tunnelling, which was calculated again with the walls' scattering added to the modes' widths. The values by axis within one grain include tunnelling.", "Tunnelling isn't calculated again for the mean values without four-phonon scattering and with one isotope of each element, but is held at 0.41 W/(m K).", "By the fitted force constants, the lowest optical mode at Γ is 61 cm⁻¹, moving the atoms mostly along a, with 35% of its kinetic energy on O (15% on O5), 35% on Sn, 16% on Mn and 14% on P (10% on P2); and the lowest mode of the waves that double the cell, at q = (0, 0, 1/2), is 35 cm⁻¹, moving the atoms mostly along a, with 34% of its kinetic energy on O, 33% on Sn, 17% on P and 16% on Mn. Under 40 cm⁻¹ the fit can be off by tens of cm⁻¹, and can hide a weak instability. A mode can be low because its atoms are heavy, so these shares needn't show which atom is held most loosely.", "A separate calculation of its harmonic spectrum, by frozen waves, found no imaginary mode at its own wavevectors."]}, "run_times": {"this_property": ["Drawing of randomly displaced supercells: 5 s on 4 vCPUs (AMD EPYC).", "r²SCAN+U single point, 40 runs (spin-polarised): from 16 s (144 atoms, 1 k-point) to 1.8 min (240 atoms, 4 k-points) on 16 vCPUs, summing to 32 min.", "PBEsol+U single point, 2 runs (48 atoms, spin-polarised): 10 s (18 k-points) and 39 s (75 k-points) on 16 vCPUs (AMD EPYC).", "PBEsol+U relaxation (48 atoms, 18 k-points, spin-polarised, 9 steps): 28 s on 16 vCPUs (AMD EPYC).", "PBEsol+U single point with band energies, 2 runs (48 atoms, 75 k-points, spin-polarised): 55 s (bands at 37 k-points) and 78 s (bands at 88 k-points) on 16 vCPUs.", "PBEsol+U DFPT permittivity and Born charges with their ground state (48 atoms, 30 k-points, further k-points of its own for the field's response, spin-polarised): 4.0 min on 16 vCPUs (AMD EPYC).", "phono3py and FourPhonon, phonon Boltzmann transport with three-phonon scattering and randomly sampled four-phonon processes, after a fit of force constants to given forces (24 atoms, 315 three-phonon q-points): 8.3 min on 16 vCPUs (AMD EPYC).", "Together these used 13 vCPU-hours."]}}